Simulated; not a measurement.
{"material": "amorphous SiO₂/largely crystalline HfO₂ with an oxide layer of 75% Mg and 25% Li", "family": "dipole layers between amorphous silica and largely crystalline hafnia", "design": {"dopant": "Mg", "codopant": "Li", "share": 25}, "added_cations_1e14_per_cm2": {"Li": 1.81, "Mg": 5.44}, "method": "Learned potentials made this structure. NEP89 quenched the two films, and PET-MAD relaxed them, and then, with every mass set to 25 u, melted the middle of the stack at 5000 K, held it at 3200 K for 4.5 ps, cooled it to 1400 K in 9 ps and then to 100 K, and relaxed it. r²SCAN at 500 eV (PAW, Γ point, dipole correction) then relaxed it for up to 12 steps, towards 0.12 eV/Å. Atoms tagged 0 stayed where the potentials put them, and those tagged 2 moved as one body. The undoped stacks' and crystalline oxides' values were calculated beforehand in the DFT code, with the same PAW files. A threshold shift is the vacuum step of a blank, which is the same stack with a layer of HfO₂, less this stack's.", "check_against_measurements": "This method missed its check: for six elements, differences between mean shifts were 0.32 V off, where 0.25 was allowed and predicting no change gives 0.44. That supports a large change's direction, and not its size. The other quantities are unchecked. No measured shift was compared for Li.", "limits": "There is no silicon channel, gate metal or fixed charge, and the layer was put at the interface by hand. The potentials have no explicit long-range electrostatics. PET-MAD's energies favour large dipoles more than r²SCAN's do, so it probably exaggerates differences between layers. The slab's free faces can set its gap. The melt's height is fixed by an assumed volume for each oxide, which the added thickness mostly repeats.", "note": "This is one small glass. Its step scatters from glass to glass by 0.6 to 1.2 V, depending on the layer, so only the mean of many is a prediction. A state's shares are as the DFT code divides it among the atoms, and another division would give other shares.", "zero_of_the_shifts": "The blank only adds HfO₂ to HfO₂, which should shift nothing, yet its vacuum step lies 0.26 ± 0.05 V from that of the stack with no layer, for an unknown cause. So the zero of these shifts is unsure by about that much, and those from the blank were mostly more negative than the measured ones.", "threshold_shift_of_all_cells_V": {"mean": -0.521, "standard_error": 0.086, "cells": 126, "mean_from_the_stack_with_no_layer": -0.262}, "r2SCAN": {"vacuum_step_hafnia_less_silica_eV": -2.127, "slab_gap_eV": 4.306, "highest_filled_state_shares": {"O": 0.94, "Si": 0.04, "Hf": 0.0, "Mg": 0.01, "Li": 0.0}, "lowest_empty_state_shares": {"O": 0.39, "Si": 0.0, "Hf": 0.61, "Mg": 0.0, "Li": 0.0}, "threshold_shift_V": 0.509, "largest_force_left_eV_per_angstrom": 0.061, "dopants": {"Li": {"effective_coordination_number": 3.2, "oxygen_bond_angstrom": 1.874, "share_of_its_oxygens_on_Si": 0.57, "share_of_its_oxygens_on_Hf": 0.43}, "Mg": {"effective_coordination_number": 3.97, "oxygen_bond_angstrom": 1.989, "share_of_its_oxygens_on_Si": 0.71, "share_of_its_oxygens_on_Hf": 0.41}}, "Si_O_Si_bridges": 39, "oxygens_on_one_Si": 18, "O_O_bonds": 0}, "structure_from_the_learned_potentials": {"cell_angstrom": [10.5, 10.5, 28.0], "elements": "O O O O Si O Si O O O O O Si O O Si Si Si O Si Si O O O Si O Si O O Si O O O Si O O O O O Si Si O O Si O O O O O Si Si O O O O O O Si Si O Si O O O Si Si O O Si O O Si O O Hf Hf O O O O O O O O O Hf Hf O Hf O Hf Hf Hf Hf O O Hf O Hf O O O O O O O O Hf Hf O Hf Hf Hf O O O Hf O O O O O O Hf O Hf O O O O O O Hf Hf O O O Hf O O O O Hf Hf Mg O O Mg Li O Li Mg O O Mg Mg Mg O O", "tags": "101100001101111010111001000011101101111100010001011101000000111001010010112112121122211212111222212212111212222211222221211211111212212111122212111111111111111", "positions_angstrom": [[5.0, 9.972, 11.904], [8.443, 6.073, 7.94], [5.316, 5.188, 9.976], [1.644, 3.569, 13.269], [9.724, 2.888, 8.422], [2.887, 0.908, 8.126], [4.263, 3.494, 7.094], [10.034, 6.24, 5.931], [0.615, 8.888, 10.384], [9.211, 2.272, 12.146], [4.219, 4.968, 6.427], [9.942, 6.662, 10.254], [3.456, 1.832, 9.41], [2.82, 5.634, 10.727], [0.645, 7.127, 12.446], [7.697, 0.242, 5.952], [1.963, 4.355, 14.672], [8.454, 5.959, 6.307], [7.19, 0.935, 11.376], [0.985, 9.722, 15.176], [6.494, 4.606, 10.922], [3.634, 6.554, 8.289], [2.22, 6.694, 6.125], [0.295, 8.302, 14.722], [1.938, 1.7, 7.04], [7.77, 4.581, 5.717], [6.352, 8.117, 6.211], [4.83, 7.526, 6.067], [7.794, 5.528, 10.526], [5.849, 0.247, 10.756], [7.126, 3.192, 10.435], [3.028, 2.708, 6.338], [8.905, 8.859, 9.099], [9.006, 5.65, 9.428], [8.655, 2.882, 7.234], [9.186, 1.858, 9.572], [3.422, 8.268, 12.932], [0.948, 4.07, 15.928], [2.478, 2.192, 10.621], [8.24, 2.089, 10.869], [7.491, 9.409, 8.595], [9.236, 10.458, 5.508], [0.541, 7.594, 8.025], [0.473, 6.806, 14.046], [6.641, 9.567, 5.479], [3.904, 3.24, 8.686], [10.012, 4.357, 9.056], [6.506, 9.638, 9.822], [6.643, 8.289, 7.794], [4.051, 6.219, 9.859], [6.039, 0.367, 15.23], [7.458, 3.561, 14.745], [7.672, 0.173, 7.586], [9.01, 8.609, 12.087], [0.144, 10.117, 7.793], [0.609, 8.67, 5.624], [5.844, 3.1, 6.923], [0.024, 8.908, 8.873], [0.727, 7.261, 6.425], [7.322, 1.73, 5.399], [10.16, 7.87, 11.336], [1.344, 0.233, 13.965], [4.518, 7.598, 10.643], [1.306, 0.767, 5.868], [0.179, 10.134, 6.162], [4.793, 8.315, 12.089], [0.671, 2.4, 7.841], [5.924, 4.367, 12.464], [3.73, 6.478, 6.691], [7.495, 7.1, 5.665], [4.855, 1.187, 9.94], [7.357, 3.101, 6.306], [7.538, 5.576, 18.381], [5.088, 1.766, 15.148], [7.43, 7.253, 22.172], [0.924, 0.204, 18.473], [2.242, 9.175, 18.492], [8.578, 2.004, 22.6], [7.092, 0.323, 13.995], [8.904, 3.755, 20.787], [7.428, 1.973, 18.631], [10.212, 9.07, 18.935], [3.327, 5.5, 22.598], [0.93, 3.751, 20.595], [0.891, 9.003, 22.553], [3.888, 2.306, 17.112], [0.798, 3.656, 18.128], [8.579, 9.002, 22.601], [6.629, 3.795, 18.563], [6.178, 3.756, 20.588], [3.785, 8.881, 17.23], [8.879, 8.786, 16.713], [0.93, 7.334, 18.422], [7.43, 3.754, 22.174], [3.333, 9.007, 22.597], [6.137, 9.005, 22.542], [4.769, 9.006, 21.067], [2.006, 1.655, 17.522], [10.021, 9.004, 21.078], [3.332, 2.004, 22.596], [4.994, 5.552, 18.872], [3.649, 3.754, 20.78], [4.922, 2.141, 18.902], [3.442, 3.916, 15.245], [2.666, 6.914, 17.36], [3.654, 7.254, 20.787], [0.003, 10.196, 16.449], [4.769, 2.006, 21.067], [7.433, 0.252, 22.174], [0.888, 2.005, 22.555], [10.021, 2.005, 21.079], [2.183, 3.752, 22.177], [6.21, 0.323, 18.443], [10.358, 1.923, 18.935], [8.902, 7.257, 20.782], [6.133, 5.504, 22.544], [2.183, 7.254, 22.178], [6.18, 7.252, 20.586], [0.932, 7.256, 20.594], [5.232, 7.396, 16.934], [3.653, 0.256, 20.78], [0.339, 5.461, 18.907], [4.454, 0.32, 17.33], [2.188, 0.253, 22.179], [5.042, 8.971, 18.971], [6.455, 7.208, 18.572], [5.46, 3.782, 16.896], [2.866, 4.05, 17.826], [7.016, 0.355, 16.554], [0.885, 5.508, 22.546], [10.004, 7.262, 17.068], [8.575, 5.506, 22.597], [4.766, 5.503, 21.069], [4.104, 5.496, 16.987], [6.137, 2.006, 22.541], [7.53, 8.9, 18.214], [5.227, 5.726, 15.122], [5.559, 3.945, 14.43], [5.044, 9.545, 15.125], [8.906, 0.254, 20.788], [0.931, 0.253, 20.598], [6.18, 0.253, 20.588], [9.36, 4.085, 15.416], [10.017, 5.507, 21.073], [3.377, 9.868, 13.982], [6.065, 7.829, 12.946], [1.874, 5.986, 14.407], [7.648, 8.975, 13.313], [8.914, 1.926, 17.627], [7.764, 8.252, 15.229], [2.414, 7.129, 11.851], [8.144, 1.909, 13.76], [9.779, 5.798, 14.399], [9.354, 3.702, 17.328], [5.891, 7.587, 14.932], [0.476, 1.903, 13.255], [2.225, 3.93, 11.337], [2.468, 9.368, 15.729], [9.776, 2.312, 14.73]]}, "structure_after_r2SCAN": {"cell_angstrom": [10.5, 10.5, 28.0], "elements": "O O O O Si O Si O O O O O Si O O Si Si Si O Si Si O O O Si O Si O O Si O O O Si O O O O O Si Si O O Si O O O O O Si Si O O O O O O Si Si O Si O O O Si Si O O Si O O Si O O Hf Hf O O O O O O O O O Hf Hf O Hf O Hf Hf Hf Hf O O Hf O Hf O O O O O O O O Hf Hf O Hf Hf Hf O O O Hf O O O O O O Hf O Hf O O O O O O Hf Hf O O O Hf O O O O Hf Hf Mg O O Mg Li O Li Mg O O Mg Mg Mg O O", "tags": "101100001101111010111001000011101101111100010001011101000000111001010010112112121122211212111222212212111212222211222221211211111212212111122212111111111111111", "positions_angstrom": [[5.006, 10.023, 11.888], [8.443, 6.073, 7.94], [5.448, 5.259, 9.779], [1.707, 3.674, 13.049], [9.724, 2.888, 8.422], [2.887, 0.908, 8.126], [4.263, 3.494, 7.094], [10.034, 6.24, 5.931], [0.742, 8.936, 10.306], [9.255, 2.397, 11.993], [4.219, 4.968, 6.427], [10.085, 6.656, 10.221], [3.427, 1.834, 9.388], [3.032, 5.634, 10.762], [0.98, 7.128, 12.298], [7.697, 0.242, 5.952], [2.151, 4.389, 14.439], [8.454, 5.959, 6.307], [7.144, 1.103, 11.308], [1.224, 9.875, 14.878], [6.593, 4.668, 10.746], [3.634, 6.554, 8.289], [2.22, 6.694, 6.125], [0.616, 8.398, 14.517], [1.938, 1.7, 7.04], [7.77, 4.581, 5.717], [6.352, 8.117, 6.211], [4.83, 7.526, 6.067], [7.895, 5.623, 10.535], [5.854, 0.317, 10.729], [7.239, 3.29, 10.176], [3.028, 2.708, 6.338], [8.904, 8.849, 9.115], [9.077, 5.697, 9.408], [8.655, 2.882, 7.234], [9.221, 1.79, 9.51], [3.739, 8.154, 12.971], [1.144, 4.163, 15.7], [2.417, 2.188, 10.573], [8.258, 2.16, 10.75], [7.491, 9.409, 8.595], [9.236, 10.458, 5.508], [0.541, 7.594, 8.025], [0.733, 6.89, 13.892], [6.641, 9.567, 5.479], [3.904, 3.24, 8.686], [10.012, 4.357, 9.056], [6.545, 9.686, 9.849], [6.643, 8.289, 7.794], [4.163, 6.266, 9.808], [6.28, 0.448, 14.979], [7.65, 3.708, 14.534], [7.672, 0.173, 7.586], [9.337, 8.6, 12.099], [0.144, 10.117, 7.793], [0.609, 8.67, 5.624], [5.844, 3.1, 6.923], [0.024, 8.908, 8.873], [0.727, 7.261, 6.425], [7.322, 1.73, 5.399], [10.428, 7.857, 11.273], [1.513, 0.329, 13.614], [4.675, 7.649, 10.535], [1.306, 0.767, 5.868], [0.179, 10.134, 6.162], [4.99, 8.318, 11.978], [0.671, 2.4, 7.841], [6.019, 4.383, 12.262], [3.73, 6.478, 6.691], [7.495, 7.1, 5.665], [4.818, 1.206, 9.931], [7.357, 3.101, 6.306], [7.763, 5.759, 18.043], [5.365, 1.858, 14.862], [7.713, 7.446, 21.842], [1.188, 0.382, 18.137], [2.497, 9.362, 18.179], [8.861, 2.196, 22.27], [7.346, 0.356, 13.768], [9.187, 3.947, 20.457], [7.698, 2.133, 18.313], [10.463, 9.269, 18.606], [3.611, 5.692, 22.268], [1.214, 3.943, 20.264], [1.174, 9.195, 22.223], [4.119, 2.459, 16.788], [1.029, 3.835, 17.837], [8.862, 9.194, 22.27], [6.905, 3.95, 18.223], [6.462, 3.948, 20.257], [4.043, 9.06, 16.908], [9.12, 8.971, 16.474], [1.183, 7.523, 18.105], [7.714, 3.946, 21.844], [3.617, 9.199, 22.266], [6.421, 9.197, 22.211], [5.053, 9.198, 20.737], [2.256, 1.823, 17.192], [10.305, 9.196, 20.748], [3.616, 2.196, 22.266], [5.237, 5.738, 18.572], [3.933, 3.946, 20.449], [5.2, 2.341, 18.585], [3.617, 3.844, 14.934], [2.897, 7.112, 17.036], [3.937, 7.446, 20.457], [0.232, 10.367, 16.132], [5.052, 2.198, 20.736], [7.716, 0.445, 21.843], [1.172, 2.197, 22.225], [10.304, 2.197, 20.749], [2.466, 3.944, 21.847], [6.468, 0.502, 18.142], [10.618, 2.098, 18.614], [9.186, 7.449, 20.452], [6.416, 5.697, 22.214], [2.466, 7.446, 21.848], [6.463, 7.444, 20.255], [1.215, 7.449, 20.263], [5.458, 7.541, 16.631], [3.936, 0.449, 20.45], [0.592, 5.649, 18.596], [4.717, 0.501, 17.048], [2.471, 0.446, 21.848], [5.288, 9.142, 18.648], [6.7, 7.388, 18.243], [5.68, 3.948, 16.578], [3.092, 4.226, 17.535], [7.294, 0.482, 16.276], [1.169, 5.7, 22.215], [10.237, 7.437, 16.795], [8.859, 5.699, 22.266], [5.05, 5.696, 20.739], [4.316, 5.672, 16.735], [6.42, 2.199, 22.21], [7.788, 9.079, 17.982], [5.307, 5.832, 14.831], [5.729, 4.028, 14.226], [5.275, 9.646, 14.913], [9.189, 0.446, 20.457], [1.215, 0.445, 20.268], [6.464, 0.445, 20.257], [9.55, 4.196, 15.166], [10.3, 5.699, 20.742], [3.632, 9.972, 13.649], [6.355, 7.913, 12.713], [2.142, 6.036, 14.222], [7.906, 9.02, 13.167], [9.174, 2.074, 17.284], [7.964, 8.33, 15.074], [2.806, 6.726, 12.288], [8.298, 2.012, 13.639], [10.009, 5.921, 14.212], [9.518, 3.887, 17.082], [6.077, 7.664, 14.677], [0.59, 1.98, 12.971], [2.232, 3.981, 11.142], [2.719, 9.639, 15.446], [9.966, 2.394, 14.54]]}, "run_times": ["melt and quench of 2 cells with the learned potential PET-MAD, 64 runs (159 atoms): 2,486 to 4,878 s each on 4 vCPUs (AMD EPYC, Intel Xeon).", "r²SCAN relaxation, 127 runs (159 atoms): 87 to 1,360 s each on 16 vCPUs (AMD EPYC, Intel Xeon).", "HSE06 single point, 4 runs (159 atoms): 569 to 758 s each on 16 vCPUs (Intel Xeon)."]}